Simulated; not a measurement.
{"formula": "Ba5Ta4O15", "space_group": "P-3m1", "property": "an insulator's quasiparticle gap, as photoemission measures it", "method": {"name": "G₀W₀, starting from the crystal as relaxed in r²SCAN", "program": "dft", "settings": {"start": "HSE06"}, "as_run": ["G₀W₀ from HSE06, by the DFT code, on the structure that r²SCAN relaxed in the DFT code, with the screening's full dependence on frequency and without spin–orbit coupling or phonons."], "by_quantity": ["band gap, least direct gap: G₀W₀ from HSE06"], "in_general": "One step of many-body perturbation theory corrects a starting functional's band edges for screened exchange and correlation. Excitons, phonons and spin–orbit coupling, which usually lower absorption edges, are left out. Started from r²SCAN it averaged 0.1 eV above 24 simple solids' measured gaps, and started from HSE06 0.3, scattering by 0.2. From r²SCAN, shallow filled d levels left gaps too narrow, by 1.4 eV in CuCl and 0.5 in ZnO, probably partly because our basis is incomplete. The DFT code calculates the quasiparticle levels. Our own scripts extrapolate them in plane waves and k-points, interpolate the corrections onto the crystal's denser bands, and for heavy atoms may estimate spin–orbit coupling from its effect in r²SCAN."}, "notes": ["G₀W₀ from HSE06, by the DFT code, on the structure that r²SCAN relaxed in the DFT code, with the screening's full dependence on frequency and without spin–orbit coupling or phonons."], "values": {"band_gap_by_G₀W₀_from_HSE06_in_eV": 5.37, "least_direct_gap_by_G₀W₀_from_HSE06_in_eV": 5.4, "excess_of_the_least_direct_gap_over_the_band_gap_by_G₀W₀_from_HSE06_in_eV": 0.03}, "structure": {"cell": {"a": 5.8, "c": 11.85}, "sites": [["Ba", "1a", 0, 0, 0], ["Ba", "2d", "1/3", "2/3", 0.2114], ["Ba", "2d", "1/3", "2/3", 0.5681], ["Ta", "2c", 0, 0, 0.3137], ["Ta", "2d", "1/3", "2/3", 0.8962], ["O", "3e", 0.5, 0, 0], ["O", "6i", 0.1633, 0.8367, 0.3859], ["O", "6i", 0.1689, 0.8311, 0.8093]], "relaxed_in": "r²SCAN", "starting_structure": "a measured one from the Crystallography Open Database"}, "notes_on_the_results": {"notes": ["Band gap by G₀W₀: 5.37 eV, indirect, from A to Γ. At their nearest, the two edges' k-points lie 0.27 Å⁻¹ apart. The least direct gap is 5.40 eV, at A. Other k-points, in another valley or along a flat band, lie so near an edge in energy that whether the gap is direct is too close to tell. Taken at face value, the conduction band is 0.03 eV higher at A than at Γ.", "In HSE06, G₀W₀'s two edge states lie 4.55 eV apart. With bare exact exchange in place of HSE06's exchange and correlation they would lie 13.3 eV apart, so screening takes back 8.0 eV. The quasiparticles' weights Z are 0.79 at the top and 0.83 at the bottom.", "Convergence: 18 k-points, with the screening and the empty bands cut off at 100 eV, give an unconverged 5.05 eV. Extrapolating the mesh, from 9 and 18 points, changes that by 0.00 eV. Extrapolating the basis, by runs with harder PAW files and cutoffs of up to 260 eV on a coarser mesh, from r²SCAN, and by a remainder that is fitted to higher cutoffs in small cells, changes it by +0.32 eV. The numerical error is about ±0.08 eV, mostly from the basis.", "Spin–orbit coupling narrows r²SCAN's gap by 0.11 eV."], "on_the_method": {"caveats": ["The numerical error is about ±0.08 eV, mostly from the basis."], "uncertainty_of_the_calculation": {"band gap": "0.08 eV"}}}, "run_times": {"this_calculation": ["G₀W₀@HSE06 quasiparticle energies with their ground state (24 atoms, 9 k-points, 880 bands, 100 eV screening cutoff): 1.8 min on 4 vCPUs (Intel Xeon).", "G₀W₀@HSE06 quasiparticle energies with their ground state (24 atoms, 18 k-points, 880 bands, 100 eV screening cutoff): 42 s on 16 vCPUs (AMD EPYC).", "G₀W₀@r²SCAN quasiparticle energies with their ground state, 2 runs (24 atoms, 4 k-points): 42 s (880 bands, 100 eV screening cutoff) and 66 s (967 bands, 105 eV screening cutoff) on 4 vCPUs (Intel Xeon).", "G₀W₀@r²SCAN quasiparticle energies with their ground state (24 atoms, 4 k-points, 1,785 bands, 165 eV screening cutoff): 33 s on 16 vCPUs (AMD EPYC).", "G₀W₀@r²SCAN quasiparticle energies with their ground state (24 atoms, 4 k-points, 3,410 bands, 260 eV screening cutoff): 76 s on 60 vCPUs (AMD EPYC).", "r²SCAN single point with band energies (24 atoms, 36 k-points, bands at 5 k-points): 8 s on 4 vCPUs (AMD EPYC).", "r²SCAN+SOC single point with band energies (24 atoms, 36 k-points, with a search for the band edges over many further k-points): 33 s on 16 vCPUs (AMD EPYC).", "Together these used 2.0 vCPU-hours."]}}